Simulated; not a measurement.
{"material": "amorphous SiO₂/largely crystalline HfO₂ with an oxide layer of 75% Ga and 25% Nd", "family": "dipole layers between amorphous silica and largely crystalline hafnia", "design": {"dopant": "Ga", "codopant": "Nd", "share": 25}, "added_cations_1e14_per_cm2": {"Ga": 5.44, "Nd": 1.81}, "method": "Learned potentials made this structure. NEP89 quenched the two films, and PET-MAD relaxed them, and then, with every mass set to 25 u, melted the middle of the stack at 5000 K, held it at 3200 K for 4.5 ps, cooled it to 1400 K in 9 ps and then to 100 K, and relaxed it. r²SCAN in our DFT code at 500 eV (PAW, Γ point, dipole correction) then relaxed it for up to 12 steps, towards 0.12 eV/Å. Atoms tagged 0 stayed where the potentials put them, and those tagged 2 moved as one body. The undoped stacks' and crystalline oxides' values were calculated beforehand in our DFT code, with the same PAW files. A threshold shift is the vacuum step of a blank, which is the same stack with a layer of HfO₂, less this stack's. The learned potential is poor for open 4f shells, so it melted La in place of Nd, and only the DFT relaxation tells the two apart. There Nd is trivalent, with its 4f electrons held in the core, so their levels are left out of the gap.", "check_against_measurements": "This method missed its check: for six elements, differences between mean shifts were 0.32 V off, where 0.25 was allowed and predicting no change gives 0.44. That supports a large change's direction, and not its size. The other quantities are unchecked. No measured shift was compared for Ga. No measured shift was compared for Nd.", "limits": "There is no silicon channel, gate metal or fixed charge, and the layer was put at the interface by hand. The potentials have no explicit long-range electrostatics. PET-MAD's energies favour large dipoles more than r²SCAN's do, so it probably exaggerates differences between layers. The slab's free faces can set its gap. The melt's height is fixed by an assumed volume for each oxide, which the added thickness mostly repeats.", "note": "This is one small glass. Its step scatters from glass to glass by 0.6 to 1.2 V, depending on the layer, so only the mean of many is a prediction. A state's shares are as our DFT code divides it among the atoms, and another division would give other shares.", "caution": "Some of these results are doubtful; see the notes after them.", "zero_of_the_shifts": "The blank only adds HfO₂ to HfO₂, which should shift nothing, yet its vacuum step lies 0.26 ± 0.05 V from that of the stack with no layer, for an unknown cause. So the zero of these shifts is unsure by about that much, and those from the blank were mostly more negative than the measured ones. This layer's mean shift is negative from the blank and positive from the stack with no layer, so the calculation doesn't show which way it moves a threshold.", "threshold_shift_of_all_cells_V": {"mean": -0.177, "standard_error": 0.075, "cells": 128, "mean_from_the_stack_with_no_layer": 0.088}, "r2SCAN": {"vacuum_step_hafnia_less_silica_eV": -2.131, "slab_gap_eV": 3.568, "highest_filled_state_shares": {"O": 0.96, "Si": 0.04, "Hf": 0.0, "Ga": 0.0, "Nd": 0.0}, "lowest_empty_state_shares": {"O": 0.49, "Si": 0.01, "Hf": 0.41, "Ga": 0.08, "Nd": 0.0}, "threshold_shift_V": 0.341, "largest_force_left_eV_per_angstrom": 0.45, "dopants": {"Ga": {"effective_coordination_number": 4.06, "oxygen_bond_angstrom": 1.864, "share_of_its_oxygens_on_Si": 0.48, "share_of_its_oxygens_on_Hf": 0.62}, "Nd": {"effective_coordination_number": 5.87, "oxygen_bond_angstrom": 2.358, "share_of_its_oxygens_on_Si": 0.31, "share_of_its_oxygens_on_Hf": 0.69}}, "Si_O_Si_bridges": 42, "oxygens_on_one_Si": 13, "O_O_bonds": 0}, "structure_from_the_learned_potentials": {"cell_angstrom": [10.5, 10.5, 29.0], "elements": "O O Si O Si O Si O O O O Si O Si O O Si O O O O O O Si O O O O Si O O O Si Si Si O O Si O O Si O Si O O Si Si O O Si O Si Si O Si Si O O O O O O O O O O O Si O O Si Si Hf O O Hf O Hf Hf O O O O O O Hf O Hf O O O O O Hf Hf O Hf Hf O O Hf Hf O O Hf Hf Hf O O Hf O Hf O O O O O O Hf Hf O O O Hf O Hf O O O O O O O O O O O O Hf O O O Hf Hf O Ga O Ga Ga O O O Nd Ga O Ga O Ga O Nd O O O O", "tags": "11100011000100101010111111001111011110100100110001010000101110011011010122222211221222221121222212211121121121211122221212121121112111112112112111111111111111111111", "positions_angstrom": [[6.508, 2.88, 10.91], [3.111, 5.528, 10.589], [3.144, 7.799, 16.138], [10.055, 2.446, 9.23], [4.059, 4.326, 6.28], [10.076, 6.903, 8.072], [3.574, 6.497, 11.754], [8.019, 0.172, 12.866], [9.13, 8.247, 6.194], [6.52, 6.773, 8.035], [8.006, 0.011, 6.126], [4.324, 9.126, 10.89], [5.602, 4.932, 6.214], [1.937, 6.441, 5.972], [0.665, 7.781, 9.98], [5.473, 0.71, 6.863], [9.192, 4.748, 11.553], [7.048, 4.171, 8.267], [9.838, 6.252, 11.482], [9.766, 10.467, 7.978], [9.127, 0.468, 10.519], [5.597, 8.388, 10.193], [3.821, 0.013, 10.278], [3.162, 1.437, 9.754], [5.201, 4.896, 9.772], [1.716, 7.578, 15.401], [3.003, 5.303, 5.434], [2.064, 6.485, 7.598], [9.347, 10.361, 12.025], [4.996, 4.092, 12.873], [1.798, 3.977, 9.366], [8.931, 4.609, 13.158], [3.913, 1.186, 6.707], [9.662, 7.659, 10.664], [6.61, 4.155, 9.854], [4.601, 9.564, 12.541], [0.938, 10.295, 15.508], [9.46, 9.825, 6.488], [7.93, 4.851, 10.576], [7.665, 1.368, 8.32], [1.809, 9.397, 6.23], [8.22, 7.746, 9.87], [6.841, 5.403, 7.212], [6.835, 9.361, 8.239], [9.605, 8.765, 11.828], [0.801, 2.984, 10.093], [6.793, 7.977, 9.094], [0.389, 10.054, 5.705], [3.007, 0.001, 5.997], [4.249, 0.503, 13.453], [3.948, 2.685, 5.988], [3.535, 4.352, 9.444], [1.074, 7.456, 8.433], [0.328, 6.162, 5.668], [9.141, 1.09, 8.995], [9.542, 6.713, 6.546], [2.676, 0.71, 13.782], [3.537, 4.511, 7.761], [3.954, 2.814, 10.007], [4.8, 1.584, 12.428], [10.463, 3.738, 11.321], [3.166, 1.264, 8.152], [1.465, 8.93, 7.793], [0.355, 2.126, 14.728], [3.208, 7.994, 11.168], [2.218, 7.992, 5.468], [0.2, 0.314, 12.856], [5.858, 2.811, 12.402], [8.254, 5.712, 6.432], [1.693, 1.631, 10.459], [6.946, 0.243, 7.369], [1.04, 0.733, 14.184], [9.822, 8.694, 23.128], [2.818, 2.197, 21.559], [8.067, 4.601, 23.555], [8.07, 0.787, 22.04], [9.816, 2.199, 21.556], [4.569, 0.787, 22.043], [4.411, 10.407, 18.065], [8.174, 0.986, 19.711], [2.818, 7.445, 21.543], [1.07, 9.839, 23.56], [0.83, 4.853, 15.739], [8.073, 9.843, 23.561], [9.82, 4.918, 21.74], [6.32, 8.696, 23.132], [6.318, 10.172, 21.751], [1.071, 6.033, 22.023], [6.938, 2.636, 13.627], [2.798, 1.149, 17.863], [4.566, 9.842, 23.566], [0.84, 6.734, 17.814], [9.825, 7.445, 21.54], [2.82, 3.45, 23.141], [6.319, 3.454, 23.136], [8.068, 2.157, 23.512], [9.725, 2.346, 19.472], [9.818, 3.451, 23.138], [9.821, 10.172, 21.744], [2.505, 4.124, 18.341], [6.3, 2.308, 19.374], [4.596, 5.363, 14.28], [4.571, 2.155, 23.516], [4.409, 6.195, 19.753], [4.598, 4.911, 17.948], [1.07, 0.786, 22.038], [8.032, 4.745, 18.047], [1.481, 9.049, 19.006], [1.07, 7.397, 23.499], [2.665, 7.431, 19.336], [1.07, 4.595, 23.556], [7.509, 7.202, 15.894], [10.066, 4.015, 18.342], [9.349, 7.209, 14.993], [6.32, 4.918, 21.735], [8.072, 7.403, 23.494], [6.315, 2.198, 21.556], [2.822, 4.915, 21.742], [2.887, 2.447, 19.468], [8.07, 6.036, 22.021], [3.191, 9.333, 16.726], [4.571, 4.6, 23.557], [8.265, 6.12, 19.803], [2.819, 8.694, 23.131], [3.458, 6.832, 17.437], [8.224, 10.218, 17.877], [1.065, 2.152, 23.513], [4.287, 8.881, 19.231], [6.93, 8.577, 14.393], [4.62, 3.511, 19.536], [6.322, 7.448, 21.542], [1.057, 6.366, 20.043], [7.984, 3.478, 19.651], [6.274, 0.686, 18.019], [6.369, 6.07, 17.503], [8.51, 3.647, 16.051], [4.573, 7.402, 23.494], [9.96, 1.226, 17.651], [9.826, 7.379, 19.259], [2.82, 10.17, 21.747], [9.973, 9.043, 17.352], [4.483, 1.04, 19.848], [4.57, 6.034, 22.022], [1.154, 10.344, 17.484], [5.271, 0.235, 14.678], [5.349, 8.218, 13.626], [7.0, 8.783, 17.093], [1.029, 4.859, 17.507], [9.444, 2.029, 15.882], [8.861, 6.58, 17.416], [5.074, 6.773, 12.503], [8.447, 8.869, 19.395], [6.341, 7.702, 19.238], [0.048, 7.544, 16.332], [6.654, 5.636, 14.772], [7.696, 4.09, 14.426], [8.206, 0.604, 15.848], [7.161, 0.019, 14.442], [4.358, 7.474, 15.059], [0.58, 5.777, 13.859], [6.307, 3.611, 17.795], [4.183, 4.583, 16.001], [1.051, 1.51, 19.859], [2.857, 5.96, 13.145]]}, "structure_after_r2SCAN": {"cell_angstrom": [10.5, 10.5, 29.0], "elements": "O O Si O Si O Si O O O O Si O Si O O Si O O O O O O Si O O O O Si O O O Si Si Si O O Si O O Si O Si O O Si Si O O Si O Si Si O Si Si O O O O O O O O O O O Si O O Si Si Hf O O Hf O Hf Hf O O O O O O Hf O Hf O O O O O Hf Hf O Hf Hf O O Hf Hf O O Hf Hf Hf O O Hf O Hf O O O O O O Hf Hf O O O Hf O Hf O O O O O O O O O O O O Hf O O O Hf Hf O Ga O Ga Ga O O O Nd Ga O Ga O Ga O Nd O O O O", "tags": "11100011000100101010111111001111011110100100110001010000101110011011010122222211221222221121222212211121121121211122221212121121112111112112112111111111111111111111", "positions_angstrom": [[6.502, 2.701, 10.754], [3.084, 5.697, 10.292], [3.272, 7.753, 15.736], [10.055, 2.446, 9.23], [4.059, 4.326, 6.28], [10.076, 6.903, 8.072], [3.555, 6.524, 11.547], [7.988, 0.204, 12.689], [9.13, 8.247, 6.194], [6.52, 6.773, 8.035], [8.006, 0.011, 6.126], [4.318, 9.155, 10.836], [5.602, 4.932, 6.214], [1.937, 6.441, 5.972], [0.663, 7.816, 9.97], [5.473, 0.71, 6.863], [9.222, 4.698, 11.509], [7.048, 4.171, 8.267], [9.862, 6.191, 11.356], [9.766, 10.467, 7.978], [9.204, 0.408, 10.474], [5.585, 8.396, 10.165], [3.843, 0.044, 10.256], [3.145, 1.44, 9.745], [5.198, 4.83, 9.798], [1.89, 7.576, 14.907], [3.003, 5.303, 5.434], [2.064, 6.485, 7.598], [9.351, 10.291, 11.966], [5.058, 4.032, 12.623], [1.798, 3.937, 9.364], [9.022, 4.641, 13.123], [3.913, 1.186, 6.707], [9.657, 7.63, 10.616], [6.598, 4.077, 9.832], [4.678, 9.531, 12.478], [0.882, 10.038, 15.477], [9.46, 9.825, 6.488], [7.891, 4.736, 10.632], [7.665, 1.368, 8.32], [1.809, 9.397, 6.23], [8.203, 7.717, 9.862], [6.841, 5.403, 7.212], [6.835, 9.361, 8.239], [9.551, 8.684, 11.821], [0.81, 2.946, 10.089], [6.793, 7.977, 9.094], [0.389, 10.054, 5.705], [3.007, 0.001, 5.997], [4.273, 0.407, 13.438], [3.948, 2.685, 5.988], [3.526, 4.34, 9.408], [1.074, 7.456, 8.433], [0.328, 6.162, 5.668], [9.141, 1.09, 8.995], [9.542, 6.713, 6.546], [2.693, 0.489, 13.763], [3.537, 4.511, 7.761], [3.918, 2.815, 10.035], [4.766, 1.524, 12.421], [10.492, 3.691, 11.325], [3.166, 1.264, 8.152], [1.465, 8.93, 7.793], [0.521, 1.937, 14.72], [3.167, 8.067, 11.129], [2.218, 7.992, 5.468], [0.198, 0.162, 12.843], [5.869, 2.698, 12.253], [8.254, 5.712, 6.432], [1.678, 1.585, 10.457], [6.946, 0.243, 7.369], [1.077, 0.522, 14.15], [9.831, 8.672, 22.677], [2.827, 2.175, 21.108], [8.076, 4.579, 23.104], [8.079, 0.765, 21.589], [9.825, 2.177, 21.106], [4.578, 0.765, 21.592], [4.5, 10.376, 17.538], [8.168, 1.016, 19.367], [2.827, 7.423, 21.092], [1.079, 9.817, 23.109], [0.882, 4.731, 15.404], [8.082, 9.821, 23.11], [9.829, 4.895, 21.289], [6.329, 8.674, 22.681], [6.327, 10.15, 21.3], [1.08, 6.01, 21.572], [6.968, 2.584, 13.468], [2.878, 1.144, 17.405], [4.575, 9.82, 23.115], [0.867, 6.978, 17.31], [9.834, 7.423, 21.089], [2.829, 3.428, 22.69], [6.328, 3.431, 22.685], [8.076, 2.135, 23.061], [9.701, 2.467, 19.094], [9.827, 3.429, 22.688], [9.83, 10.149, 21.294], [2.48, 4.155, 17.986], [6.286, 2.307, 18.964], [4.614, 5.295, 13.996], [4.58, 2.133, 23.065], [4.408, 6.203, 19.352], [4.598, 4.9, 17.57], [1.079, 0.764, 21.588], [8.015, 4.779, 17.696], [1.56, 9.152, 18.805], [1.079, 7.374, 23.048], [2.691, 7.45, 18.901], [1.079, 4.573, 23.106], [7.609, 7.235, 15.581], [10.096, 4.151, 18.047], [9.503, 7.44, 14.768], [6.329, 4.896, 21.284], [8.082, 7.381, 23.043], [6.324, 2.176, 21.105], [2.83, 4.893, 21.292], [2.93, 2.453, 19.024], [8.079, 6.014, 21.57], [3.368, 9.256, 16.291], [4.58, 4.577, 23.106], [8.223, 6.114, 19.42], [2.828, 8.672, 22.68], [3.462, 6.758, 17.034], [8.184, 10.241, 17.619], [1.074, 2.13, 23.062], [4.364, 8.883, 18.759], [7.021, 8.577, 14.086], [4.616, 3.516, 19.163], [6.331, 7.426, 21.091], [1.063, 6.358, 19.558], [7.965, 3.486, 19.273], [6.318, 0.748, 17.599], [6.347, 6.072, 17.127], [8.513, 3.616, 15.82], [4.582, 7.38, 23.043], [9.855, 1.314, 17.376], [9.803, 7.429, 18.794], [2.829, 10.148, 21.296], [9.971, 9.117, 17.292], [4.504, 1.034, 19.399], [4.579, 6.012, 21.571], [1.092, 10.576, 17.556], [5.305, 0.228, 14.672], [5.509, 8.071, 13.306], [6.976, 8.799, 16.762], [1.032, 5.032, 17.142], [9.443, 2.03, 15.607], [8.82, 6.589, 17.11], [5.098, 6.682, 12.203], [8.327, 8.85, 19.105], [6.341, 7.648, 18.817], [0.321, 8.168, 15.836], [6.701, 5.658, 14.475], [7.677, 4.079, 14.222], [8.288, 0.547, 15.578], [7.151, 0.008, 14.261], [4.523, 7.369, 14.746], [0.604, 5.9, 13.677], [6.295, 3.623, 17.422], [4.198, 4.454, 15.664], [1.058, 1.387, 19.298], [2.864, 5.885, 12.899]]}, "notes_on_the_results": {"known_limit": "Where our DFT code holds a lanthanide's 4f shell in the core, it uses pslibrary's PAW files with an added f projector. That projector was set by agreement with VASP, so a repeat in VASP isn't wholly independent. "}, "run_times": ["melt and quench of 2 cells with the learned potential PET-MAD, 64 runs (164 atoms): 2,640 to 5,559 s each on 4 vCPUs (AMD EPYC, Intel Xeon).", "r²SCAN relaxation in our DFT code, 128 runs (164 atoms): 117 to 1,167 s each on 16 vCPUs (AMD EPYC, Intel Xeon).", "HSE06 single point in our DFT code, 4 runs (164 atoms): 481 to 775 s each on 16 vCPUs (AMD EPYC, Intel Xeon)."]}